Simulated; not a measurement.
{"title": "Selective deposition: RuO₄ [ruthenium tetroxide] on a layer of the inhibitor triazole [1,2,4-triazole] on bare Ru(0001)", "layer": {"each_molecule_binds_by": "triazole → C₂H₃N₃*", "molecules_in_the_full_cell": 6, "molecules_per_nm2": 3.8, "note": "The layer is taken as given here, whether or not it would form and last at a process's temperature."}, "notation": "A star marks what is bound to the surface, and an inhibitor's group is written as its formula in square brackets.", "series": [{"series": "Selective deposition: RuO₄ [ruthenium tetroxide] on a layer of triazole [1,2,4-triazole] on each surface", "what_changes": "the surface"}, {"series": "Selective deposition: each precursor on a layer of triazole [1,2,4-triazole] on bare Ru(0001)", "what_changes": "the precursor"}, {"series": "Selective deposition: RuO₄ [ruthenium tetroxide] on a layer of each inhibitor on bare Ru(0001)", "what_changes": "the inhibitor"}], "method": {"slab": "The slab was cut from the bulk crystal, with 4 atomic layers. The lowest 2 are held at the bulk's places. Its pattern was then repeated in a wider cell. Learned potentials proposed the layer's packing. For this record DFT relaxed all but the 50 held atoms of the slab's 148 (Ru₁₀₀C₁₂H₁₈N₁₈), in a periodic cell of 13.49 by 13.49 Å at 120° (1.57 nm²) that is 22.5 Å high. Those atoms and that height are the full layer's.", "dft": "Plane-wave PAW DFT, with a cutoff of 540 eV (around which the plane waves fade out), a 2×2 mesh of k-points shifted from Γ by 0.5 and 0.5 of a step, Gaussian smearing of 0.2 eV and a dipole correction. Each gas is one molecule in a box, at the same cutoff. Structures were converged on r²SCAN+rVV10's own forces, to 0.05 eV/Å, or at worst 0.1, unless a doubt says otherwise, by our optimiser, in which a learned potential only chooses the next point. Each energy is then a single point with a search for lower electronic states, magnetic ones included. The values in optB88-vdW and rev-vdW-DF2 are such single points on r²SCAN+rVV10's structures, and not those methods' own minima or saddles.", "search": "The structures were proposed by the potential PET-MAD (PET-MAD-S 1.6, learned from r²SCAN without spin), with D3(BJ) added. For binding, the whole precursor was dropped on the layer from up to 32 starts, and the lowest were briefly annealed with the layer. A reaction's own start counts as bound too, unless the potential's way in to it has a hump that would hinder it. A lower start behind such a hump is noted, or listed as a reaction if it binds by over 1.8 eV. Each search's energies count from the lowest, in DFT, of a few forms of the layer alone, among them any lower one that it had itself made. These reactions were searched, unless a note says otherwise: the sort that is fastest on the clean face and up to two others, at the roomiest places that the layer leaves, and the likeliest of a few sorts of attack on the inhibitor. For each, the precursor was lowered into the layer from up to 32 starts, held with its bonds half made, and annealed. The lowest structures were climbed to saddles, or scanned along those bonds. Where the top was low, the precursor was also drawn back out by stages, to look for a higher point on its way in. DFT then converged the best path's top and its products, but didn't follow the path between them. A saddle has a negative curvature in DFT along the reacting bonds, and may have soft unstable motions besides. Where none was reached, the top is a structure that springs held, without the springs' energy, which can lie above or below the true saddle. Where the way in has a top too, the values are for the one whose free energy at 500 K is estimated to be higher, and each rate takes whichever is higher by its own method and temperature. A second learned potential also annealed some of the best structures, and its structure is used where DFT found that clearly lower. A lower pose or path, or another reaction altogether, may exist.", "warnings": "The optimiser's points go through the program's interface for dynamics, which can warn of a trajectory's energy whenever the search jumps to an unrelated structure. A real change of electronic state at a given structure shows against its single point, and is then listed as a doubt.", "states": "All of these are r²SCAN+rVV10's, unless a key names another method. An atom's number is its place in the cell, and a bonded neighbour is any atom within about 1.3 times the sum of the covalent radii, which at a saddle can be a mere contact. Energies count from the surface before the step, with any arriving gas far away. Atoms' moments are Hirshfeld's. The dipole is the whole cell's, and is positive where its positive end is on top. The room above a site is the mean distance to the inhibitors' nearest heavy atom from points 1.5, 3 and 4.5 Å above it, each counted up to 6 Å. Positions are those of the precursor and the atoms that hold it, with the vacuum along +z.", "rates": "Rates are by transition-state theory, from each named method's energies on r²SCAN+rVV10's structures, with a value for each temperature. The spread is the range of the methods' logarithms. rev-vdW-DF2 and optB88-vdW are close kin, so their agreement shows little. Gases are ideal, with their translation, rigid rotation, symmetry number and spin. Vibrations from the clean face are r²SCAN+rVV10's harmonic ones for the same sort of state without the inhibitor, so they leave out any entropy that crowding takes. Estimated vibrations come from a rule of ours, which turns a gas's rigid motions into soft vibrations and is fitted to calculated ones, so their prefactors are only typical ones. On 919 calculated states, most of them outside that fit, it misses the free energy's thermal part by 12% on average (about 13-fold in a rate at 280 °C), and by far more with bulky ligands, so it's shifted to match a like calculated state where there is one. Every site is taken to cover 0.2 nm², to match the calculated one, to ignore its neighbours and to trap each molecule that strikes it while it's empty. Desorption follows from that by detailed balance. “At once” marks a constant over kT/h, about 10¹³ s⁻¹, where this theory fails and no spread is given. A reaction's rate is how fast an unreacted site is converted for good, if that were its only reaction. A product can fall back until its by-product leaves, or until a further step uses it up, which is assumed to take a second. Only the time that a site spends unreacted is counted, so a rate can exceed that step's. A reaction with no barrier, whose product lies below the bound molecule, is taken straight from the gas, with no wait as that molecule, so its rate is an upper limit. The rate includes the wait for a molecule, so it can't exceed the collisions, and methods that all reach that limit may still differ on the barrier. Tunnelling, other conformers and a weakly bound molecule's free gliding are left out, so the spread isn't the whole error. These are single steps on an ideal face, and not rates of growth."}, "known_errors": ["This method's transition states missed our check against measurements: r²SCAN+rVV10 put 18 of 19, mostly of small molecules on silicon and metals, lower against the gas than experiments do, and was off by 0.38 eV on average (76% of their mean size, or 3.7 decades in a rate at 250 °C), and rev-vdW-DF2 by 0.30 eV (59%). A second check judged r²SCAN+rVV10's mean errors by pass marks that we fixed beforehand. Its measurements are mostly of small molecules, and its desorptions mostly of weakly bound ones, near 200 K. The 55 free-energy barriers to desorption from metals were 22% off, mostly too high, which passes, but is no better than guessing one value for all (rev-vdW-DF2 was 30% off, mostly too low, and misses). Without Au and Ag r²SCAN+rVV10's error is 32%, which would miss. The 31 on bare oxides and graphite were 18% off, which passes (rev-vdW-DF2 was 29% off, and misses). The 20 prefactors of desorption were 1.5 decades off, mostly too high, which only just passes, but is no better than guessing one value for all. The 16 free-energy barriers to a first reaction on metals were 26% off, mostly too low, which misses (rev-vdW-DF2 was 26% off, mostly too low, and misses). The 14 free-energy barriers to a layer's decomposition on metals were 51% off, mostly too high, which misses, and is no better than guessing one value for all (rev-vdW-DF2 was 50% off, and misses). The worst was four times too high, in a perfect layer that left its fragments no free site, and 3 more layers gave no value. The 10 chances that a precursor reacts at a collision were 4.2 decades off, too high in 8, which misses, and is no better than guessing one value for all (rev-vdW-DF2 was 4.0 decades off, too high in 8, and misses). About half of those references are our estimates from the dose that saturates a face, whereas the calculation is for its best site. The 12 chances that H₂ or CH₄ reacts at a collision with a metal were 1.6 decades off, too high in 12, which passes (rev-vdW-DF2 was 1.0 decades off, too high in 10, and passes). The 43 full layers' densities were 27% off, which misses. On metals the outcome was right for 42 of 43 molecules that react on heating, and 18 of 27 that leave whole, which misses. Another 5 of its slowest cases hadn't ended. No rate was checked for a precursor of Mo, Ru or Hf, on a native oxide, or for any precursor on a layer.", "The layer is one packing in a small periodic cell, on an ideal slab, and a missing molecule repeats in every cell. A real layer has a range of gaps, and boundaries and dirt, and can spread aside to make room. A co-reactant can also change it, as by hydrolysing a silane's remaining ligands. So these numbers don't say whether a real film grows. No barrier in a layer has been checked against a measurement.", "Forty cases on layers were searched again, from another seed and with twice the effort. In r²SCAN+rVV10, 76 bound states moved by 0.06 eV on average (5% of the binding), and three were lower by 0.2 to 0.9 eV. 126 reactions' tops moved by 0.15 eV (13% of their mean distance from the gas's level): 12 were lower by 0.2 to 1.3 eV, and 14 higher by 0.2 to 1.0. So the fastest rate at 250 °C moved over a hundredfold on 17 of 75 faces. Both searches share their potentials and their rules for sites, and can miss the same path.", "Outside the rates, energies are electronic ones, extrapolated to no smearing, with no zero-point, thermal or entropy terms and no spin–orbit coupling. They hold for this slab and coverage, and the slab's size wasn't varied for this case.", "These are calculated steps on ideal slabs, and no forecast of whether or where a film grows, even where the methods agree. A rule that we built on such steps called 22 of 50 published cases of selective deposition rightly (44%), where always saying “no selectivity” gets 25."], "on_the_full_layer": {"the_layer_alone": {"room_above_the_roomiest_site_Å": 2.5, "work_function_eV": 3.03, "dipole_e_Å": 1.81}, "binding": {"value": {"quantity": "adsorption energy of the whole precursor, which is negative where it binds", "eV": {"r²SCAN+rVV10": -2.91, "optB88-vdW": -2.46, "rev-vdW-DF2": -2.24}, "agreement": "The slab's 3 methods with dispersion agree on the sign, and span 0.67 eV, or 23% of r²SCAN+rVV10's value."}, "held_by": "bonding of its O to the face's Ru and hydrogen bonding of its O to an inhibitor's H", "shortest_distances_Å": {"its O to the face's Ru": 2.14}, "height_of_its_Ru_above_the_undisturbed_layer's_highest_heavy_atom_Å": 0.8, "bader_charge_of_the_bound_molecule_e": -1.37}, "reactions": [{"sort": "scission of its Ru–O bond", "equation": "RuO₄ → RuO₃* + O*", "outcome": "Its products lie above any top that was found, so it rises to them.", "values": [{"quantity": "reaction energy with all the products on the surface, from the layer and the gas apart", "eV": {"r²SCAN+rVV10": -2.61, "optB88-vdW": -1.97, "rev-vdW-DF2": -1.89}, "agreement": "The slab's 3 methods with dispersion agree on the sign, and span 0.72 eV, or 28% of r²SCAN+rVV10's value."}], "notes": ["In rev-vdW-DF2 the atoms' moments differ much from r²SCAN+rVV10's in the products on the surface."], "states": [{"state": "the products on the surface", "energy_eV": -2.61, "lengths_Å": {"Ru149–O151": 2.48, "Ru149–Ru99": 2.66, "O151–Ru94": 2.03}, "height_of_its_Ru_above_the_undisturbed_layer's_highest_heavy_atom_Å": -0.2, "bonded_neighbours_Å": {"Ru94": "O151 2.03, N126 2.08, 9 Ru at 2.58 to 3.01", "Ru99": "O151 1.99, O150 2.01, 10 Ru at 2.54 to 3.03", "Ru149": "O153 1.71, O152 1.73, O150 1.83, Ru78 2.64, Ru99 2.66", "O151": "Ru98 1.90, Ru99 1.99, Ru94 2.03"}, "bader_charges_e": {"Ru94": 0.48, "Ru99": 0.48, "Ru149": 1.6, "O151": -0.94}, "moments_muB": {"cell": 0.75, "Ru94": 0.0, "Ru99": -0.08, "Ru149": 0.55, "O151": 0.0}, "work_function_eV": 3.52, "dipole_e_Å": 1.39}]}, {"sort": "the reaction of a pose as DFT relaxed it", "equation": "RuO₄ → its products* (Ru–O parted)", "outcome": "A pose that the learned potential had reached from the gas, with springs keeping the precursor whole, reacted as DFT relaxed it. No barrier before that pose was searched for.", "values": [{"quantity": "reaction energy with all the products on the surface, from the layer and the gas apart", "eV": {"r²SCAN+rVV10": -3.24, "optB88-vdW": -2.72, "rev-vdW-DF2": -2.5}, "agreement": "The slab's 3 methods with dispersion agree on the sign, and span 0.74 eV, or 23% of r²SCAN+rVV10's value."}], "states": [{"state": "the products on the surface", "energy_eV": -3.24, "height_of_its_Ru_above_the_undisturbed_layer's_highest_heavy_atom_Å": 1.0, "bonded_neighbours_Å": {"Ru149": "O151 1.72, O152 1.74, O153 1.75, N121 2.06"}, "bader_charges_e": {"Ru149": 2.0}, "moments_muB": {"cell": 1.72, "Ru149": 1.0}, "work_function_eV": 4.02, "dipole_e_Å": 0.95}], "positions_Å": {"the products on the surface": "Ru78 -0.04 12.57 12.55; Ru98 1.38 10.08 12.32; Ru99 -1.42 10.08 12.32; N121 -0.14 13.08 14.59; Ru149 0.02 11.59 16.00; O150 -0.02 10.78 13.50; O151 1.01 10.19 15.95; O152 0.59 12.73 17.19; O153 -1.69 11.27 16.15"}}], "not_searched": ["No further reaction was searched, since in the learned potential the precursor reacts freely with the face itself."], "rates": {"celsius": [150, 250, 350], "gas_pressure_Pa": 10, "log10_collisions_with_a_site_per_second": [4.3, 4.3, 4.2], "the_whole_molecule": {"vibrations": "estimated", "entropy_of_adsorption_J_per_mol_K_at_250_C_and_1_bar": -175, "desorption": {"log10_prefactor_per_second_at_250_C": 17.2, "arrhenius_activation_energy_eV_at_250_C": {"r²SCAN+rVV10": 2.86, "rev-vdW-DF2": 2.19, "optB88-vdW": 2.41}, "log10_rate_constant_per_second": {"r²SCAN+rVV10": [-16.9, -10.3, -5.9], "rev-vdW-DF2": [-8.9, -3.9, -0.5], "optB88-vdW": [-11.6, -6.0, -2.3], "spread": [8.0, 6.4, 5.4]}}, "log10_share_of_sites_taken_if_it_did_not_react": {"r²SCAN+rVV10": [0.0, 0.0, 0.0], "rev-vdW-DF2": [0.0, 0.0, 0.0], "optB88-vdW": [0.0, 0.0, 0.0], "spread": [0.0, 0.0, 0.0]}}, "reactions": [{"equation": "RuO₄ → RuO₃* + O*", "note": "Its energy rises all the way to its products, with no transition state. By r²SCAN+rVV10 at 150 °C its product mostly falls back, so its rate rests on the assumed further step, and would be higher if that is quicker.", "vibrations": "from the clean face and estimated", "log10_rate_per_site_per_second_if_it_were_the_only_reaction": {"r²SCAN+rVV10": [-3.5, -2.9, -2.4], "rev-vdW-DF2": [-4.2, -3.4, -2.9], "optB88-vdW": [-5.8, -4.7, -4.0], "spread": [2.3, 1.8, 1.6]}}, {"equation": "RuO₄ → its products* (Ru–O parted)", "note": "No barrier was found on the path to its product, so its rate is an upper limit.", "vibrations": "estimated", "log10_chance_that_a_colliding_molecule_reacts_before_it_leaves": {"r²SCAN+rVV10": [0.0, 0.0, 0.0], "rev-vdW-DF2": [0.0, 0.0, 0.0], "optB88-vdW": [0.0, 0.0, 0.0], "spread": [0.0, 0.0, 0.0]}, "log10_rate_per_site_per_second_if_it_were_the_only_reaction": {"r²SCAN+rVV10": [4.3, 4.3, 4.2], "rev-vdW-DF2": [4.3, 4.3, 4.2], "optB88-vdW": [4.3, 4.3, 4.2], "spread": [0.0, 0.0, 0.0]}}]}}, "on_the_layer_with_one_molecule_missing": {"the_layer_alone": {"room_above_the_roomiest_site_Å": 2.9, "work_function_eV": 3.2, "dipole_e_Å": 1.68}, "binding": {"value": {"quantity": "adsorption energy of the whole precursor, which is negative where it binds", "eV": {"r²SCAN+rVV10": -4.02, "optB88-vdW": -3.64, "rev-vdW-DF2": -3.44}, "agreement": "The slab's 3 methods with dispersion agree on the sign, and span 0.58 eV, or 14% of r²SCAN+rVV10's value."}, "held_by": "bonding of its O to the face's Ru", "shortest_distances_Å": {"its O to the face's Ru": 1.98}, "height_of_its_Ru_above_the_undisturbed_layer's_highest_heavy_atom_Å": 0.4, "bader_charge_of_the_bound_molecule_e": -1.46}, "reactions": [{"sort": "scission of its Ru–O bond", "equation": "RuO₄ → RuO₃* + O*"}], "not_searched": ["No further reaction was searched, since in the learned potential the precursor reacts freely with the face itself."], "note_on_the_rates": "The bound precursor hardly leaves at these temperatures, so its metal is taken up however slowly it then reacts.", "rates": {"celsius": [150, 250, 350], "gas_pressure_Pa": 10, "log10_collisions_with_a_site_per_second": [4.3, 4.3, 4.2], "the_whole_molecule": {"vibrations": "estimated", "entropy_of_adsorption_J_per_mol_K_at_250_C_and_1_bar": -185, "desorption": {"log10_prefactor_per_second_at_250_C": 17.7, "arrhenius_activation_energy_eV_at_250_C": {"r²SCAN+rVV10": 4.01, "rev-vdW-DF2": 3.42, "optB88-vdW": 3.62}, "log10_rate_constant_per_second": {"r²SCAN+rVV10": [-30.0, -20.9, -14.7], "rev-vdW-DF2": [-23.0, -15.2, -9.9], "optB88-vdW": [-25.4, -17.2, -11.6], "spread": [7.0, 5.7, 4.8]}}, "log10_share_of_sites_taken_if_it_did_not_react": {"r²SCAN+rVV10": [0.0, 0.0, 0.0], "rev-vdW-DF2": [0.0, 0.0, 0.0], "optB88-vdW": [0.0, 0.0, 0.0], "spread": [0.0, 0.0, 0.0]}}, "reactions": [{"equation": "RuO₄ → RuO₃* + O*"}]}}, "run_times": ["annealing of the layer with the learned potential PET-MAD and D3(BJ), 2 runs (140 to 148 atoms): 296 to 471 s each on 16 vCPUs (AMD EPYC, Intel Xeon).", "search for the precursor's poses on the layer with the learned potential PET-MAD and D3(BJ), 2 runs (145 to 153 atoms): 453 to 799 s each on 16 vCPUs (AMD EPYC, Intel Xeon).", "search for the precursor's reaction in the layer with the learned potential PET-MAD and D3(BJ), 2 runs (145 to 153 atoms): 2,265 to 2,467 s each on 16 vCPUs (AMD EPYC).", "r²SCAN+rVV10 relaxation of a molecule in the DFT code, with the learned potential PET-MAD choosing the steps (5 atoms): 27 s on 8 vCPUs (AMD EPYC).", "r²SCAN+rVV10 single point of a molecule in the DFT code, with a search for lower electronic states (5 atoms): 35 s on 8 vCPUs (AMD EPYC).", "r²SCAN+rVV10 relaxation, with the learned potential PET-MAD choosing the steps, 10 runs (140 to 153 atoms): 84 to 787 s each on 16 vCPUs (AMD EPYC, Intel Xeon).", "anneals by molecular dynamics, and relaxations with a learned potential, and not DFT, 5 runs (145 to 153 atoms): 116 to 225 s each on one shared H100.", "r²SCAN+rVV10 single point, with a search for lower electronic states, 9 runs (140 to 153 atoms): 1,517 to 7,036 s each on 16 vCPUs (AMD EPYC, Intel Xeon).", "r²SCAN+rVV10 relaxation, with the learned potential PET-MAD choosing the steps, 3 runs (153 atoms): 915 to 1,204 s each on 32 vCPUs (AMD EPYC, Intel Xeon).", "r²SCAN+rVV10 single point, with a search for lower electronic states, 3 runs (153 atoms): 892 to 1,064 s each on 32 vCPUs (Intel Xeon).", "r²SCAN+rVV10 search for a saddle in the DFT code, with the learned potential PET-MAD choosing the steps, 3 runs (145 to 153 atoms): 702 to 3,597 s each on 16 vCPUs (AMD EPYC, Intel Xeon).", "rev-vdW-DF2 single point, with a search for lower electronic states, 5 runs (140 to 153 atoms): 651 to 2,620 s each on 16 vCPUs (AMD EPYC, Intel Xeon).", "optB88-vdW single point, with a search for lower electronic states, 5 runs (140 to 153 atoms): 502 to 1,319 s each on 16 vCPUs (AMD EPYC).", "rev-vdW-DF2 single point of a molecule in the DFT code, with a search for lower electronic states (5 atoms): 14 s on 8 vCPUs (AMD EPYC).", "optB88-vdW single point of a molecule in the DFT code, with a search for lower electronic states (5 atoms): 13 s on 8 vCPUs (AMD EPYC).", "rev-vdW-DF2 single point, with a search for lower electronic states, 4 runs (145 to 153 atoms): 335 to 528 s each on 32 vCPUs (AMD EPYC, Intel Xeon).", "optB88-vdW single point, with a search for lower electronic states, 4 runs (145 to 153 atoms): 626 to 1,424 s each on 32 vCPUs (AMD EPYC, Intel Xeon)."]}